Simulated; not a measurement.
{"formula": "TlAgMoCl6", "space_group": "P2_1", "property": "band gap", "method": {"name": "HSE06, without phonons or spin–orbit coupling", "program": "dft", "known_error": "In our one test on a magnet of a 4d or 5d metal HSE06's gap was about 2 eV wider than the measured one, and in 44 magnetic insulators of 3d metals it missed by 0.7 eV on average."}, "notes": ["The least direct gap is taken within one spin.", "Spin–orbit coupling, which is left out, may narrow or close this gap.", "In our tests on 202 insulators with thallium, it took 0.15 eV off the gap in the median, and up to 1.0.", "HSE06's band edges were sought on its k-mesh, at points where the ground state's bands lie at or near their edges, and where its own levels pointed to a narrower gap. So a place that symmetry doesn't fix is usually taken from those bands, and is only rough.", "An atomic sphere holds only a third to three quarters of a 4d or 5d ion's spin.", "Coordinates of k are in the reciprocal axes of the conventional cell.", "The remaining notes are on the crystal's structure and ground state.", "r²SCAN+U+rVV10 can choose the wrong magnetic order, or give one to a crystal that really has none.", "With a U, an order of the d orbitals can distort a crystal far more than it really does."], "caution": "The crystal's structure or ground state is in some doubt; see the notes after the results.", "structure": {"cell": {"a": 6.346, "b": 10.852, "c": 6.701, "beta": 90.28}, "sites": [["Tl", "2a", 0.0107, 0, 0.2377], ["Ag", "2a", 0.4539, 0.85, 0.7135], ["Mo", "2a", 0.4088, 0.6783, 0.2061], ["Cl", "2a", 0.1217, 0.7678, 0.0136], ["Cl", "2a", 0.2039, 0.7191, 0.5088], ["Cl", "2a", 0.2322, 0.4749, 0.1838], ["Cl", "2a", 0.2972, 0.0611, 0.6358], ["Cl", "2a", 0.413, 0.1592, 0.1145], ["Cl", "2a", 0.4212, 0.3719, 0.7209]], "relaxed_in": "r²SCAN+U+rVV10 (U = 2.7 eV on Mo)", "starting_structure": "a calculated one from the Alexandria database"}, "values": {"band_gap_eV": 0.6, "gap_type": "indirect", "valence_top_at": "zone-boundary point k = (0.5, 0, −0.5)", "conduction_bottom_at": "Γ", "least_direct_gap_eV": 0.73, "least_direct_gap_at": "near k = (0.33, 0, 0.22)", "band_gap_with_spin_orbit_eV": null, "sizes_of_the_largest_moments_within_atomic_spheres_μB": {"Mo": 1.48}}, "ground_state": {"method": "r²SCAN+U+rVV10", "program": "dft", "energy_above_hull_meV_per_atom": 54, "band_gap_eV": 0.06, "band_gap_with_spin_orbit_eV": 0.06, "magnetic_order": "ferrimagnetic"}, "notes_on_the_results": {"notes": ["Both edges belong to the majority spin.", "HSE06 with spin–orbit coupling isn't set up here for magnets. The change that the coupling makes in r²SCAN+U+rVV10 would leave a gap of 0.59 eV, but what it does to this partly filled shell there needn't hold in HSE06.", "The remaining notes are on the crystal's structure and ground state.", "The crystal's relaxation began in space group P312 with 9 atoms in the primitive cell, and didn't keep that symmetry.", "The gap in r²SCAN+U+rVV10 may be too narrow, but a U on Mo or W can also open a gap in a crystal that is really a metal."]}, "run_times": {"this_property": ["HSE06 single point with band energies, 3 runs (18 atoms, 18 k-points, spin-polarised): from 4.1 min (bands at 12 k-points) to 8.4 min (bands at 14 k-points) on 16 vCPUs (Intel Xeon), summing to 17 min.", "PBEsol+U single point, 6 runs (18 atoms, 9 k-points, spin-polarised): 22 to 30 s each on 4 vCPUs (Intel Xeon), summing to 2.6 min.", "PBEsol+U search for the lowest filling of the orbitals (18 atoms, 9 k-points, spin-polarised, light settings): 2.2 min on 4 vCPUs (Intel Xeon).", "Together these used 4.9 vCPU-hours."]}}